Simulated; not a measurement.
{"step": "CH2CCCCH* + O* → CHCCCCH* + OH*", "face": "Mo(110)", "about": "Part of a network of reactions for the thermal atomic layer deposition of Mo on itself. The slab was cut from the crystal at rev-vdW-DF2's lattice (a = 3.149 Å), and is 6.7 Å thick, with its lowest 50% of atoms held. In rev-vdW-DF2's tests of this slab with Cl, CO and an adatom, a finer k-mesh than the energies' moved an energy of adsorption by up to 0.03 eV (1.5%), a wider cell (where the site was the same) by 0.02 eV (0.8%), and more held layers by 0.02 eV (0.9%), where the percentages are of those energies' mean size. ", "method": "Plane-wave PAW DFT in our DFT code. rev-vdW-DF2 made the structures and vibrations, from starts that learned potentials proposed, and r²SCAN+rVV10, optB88-vdW and RPBE are single points on those structures. optB88-vdW is close kin to rev-vdW-DF2, so their agreement shows little, and RPBE has no dispersion, so it binds large fragments too weakly. A star marks what is adsorbed. Each fragment is alone in its cell on a clean face, where a film that grows is crowded and rough. Energies are electronic, with no zero-point energy unless they say so. The slab is Mo64, with its lowest 32 atoms held, in a cell of 1.12 nm² by 22.5 Å, with a dipole correction. Its k-mesh is 2×2 shifted for structures and 3×3 for energies, which are extrapolated from a Gaussian smearing of 0.2 eV. Each energy had a search for lower electronic states. rev-vdW-DF2's also tested for a magnet, and the other methods have spin only where it found one. Wavenumbers are with the slab held still, so by the reduced mass the stretch of a bond to one of its atoms is too low, by up to about half where that atom is much the lighter. Reactants and products are each at their lowest found, and apart, from runs that aren't among those timed here. Atoms count as bonded within 1.22 times the sum of their covalent radii plus 0.1 Å, and hollows of different stacking aren't told apart.", "search": "The learned potential PET-MAD began 18 scans and 40 guesses with the bonds half made, and refined the lowest, which it also tried at 24 other places. Another learned potential climbed from 32 copies of the lowest tops. DFT tried 1 of the lowest paths, and a lower one may exist. Moves between sites and conformers are taken to be faster than the step. One calculator jumped between all these structures, which is the likely cause of any warning on its trajectory's energy.", "known_errors": ["Against 15 barriers of small molecules on Ru, Rh, Ir and NiAl, derived from measurements (three are those of functionals that match molecular beams, one of them RPBE), the mean absolute error was 0.41 eV (46% of the mean size) in rev-vdW-DF2, 0.50 (55%) in r²SCAN+rVV10, 0.35 (39%) in optB88-vdW and 0.16 (18%) in RPBE. On average rev-vdW-DF2 put the 7 from the gas 0.56 eV (77%) too low, the 5 splittings on the surface 0.29 eV (31%) too low and the 3 recombinations 0.28 eV (22%) too high. In rev-vdW-DF2, 29 differences between them of over 0.2 eV (0.87 on average) were 58% off, and 86% had the right sign. So rev-vdW-DF2 missed our pass mark (0.2 eV and 25%, with differences under 50% off and 85% right in sign). RPBE met it. Trends between faces are barely tested. No measured case had a halogen, a precursor or a large ligand, or was on Mo or a silicide.", "A random 162 steps were searched again on PET-MAD alone, about three times as hard and from another seed. In rev-vdW-DF2 its top was over 0.1 eV lower (about 14% of a typical barrier) in 24, and that much higher in 11. Only 10 of the lower ones were converged saddles that lead to the products, and those were at most 0.5 eV lower.", "As a test of the program alone, VASP made r²SCAN+rVV10 single points on the same structures for 1099 steps of smaller fragments without spin. Its barriers differed from our DFT code's by a mean 0.004 eV (0.6% of their mean size), and by at most 0.03."], "outcome": "The top is a saddle that was converged on DFT's forces, with a negative curvature along its mode. DFT relaxations from its two sides gave the structures before and after it. Those could stop at 0.05 eV/Å, so either may be a shelf and no true minimum.", "top_above_the_reactants_eV": {"rev-vdW-DF2": 1.47, "r²SCAN+rVV10": 1.43, "optB88-vdW": 1.64, "RPBE": 1.64, "range": "0.21 eV, 14% of their mean size (0.21 eV without RPBE)"}, "reaction_energy_eV": {"rev-vdW-DF2": 0.61, "r²SCAN+rVV10": 0.53, "optB88-vdW": 0.73, "RPBE": 0.76, "range": "0.23 eV, 35% of their mean size (0.20 eV without RPBE)", "signs": "agree"}, "rates": {"about": "By transition-state theory, at kT/h over the highest in free energy of the top and the two sides, with no tunnelling, diffusion or count of equivalent paths. Where two fragments meet, a constant is per site, and is to be multiplied by both coverages. The adsorbate's atoms vibrate harmonically on a rigid slab, with imaginary modes and those under 50 cm⁻¹ raised to that, which understates the entropy of what is loosely bound.", "°C": [200, 300, 400], "forward": {"rev-vdW-DF2_zero_point_change_to_the_top_eV": -0.17, "rev-vdW-DF2_prefactor_over_the_top_at_300_°C_per_s": "3.3e+12", "log10_rate_constant_per_s": {"rev-vdW-DF2": [-1.4, 1.1, 2.8], "r²SCAN+rVV10": [-1.0, 1.4, 3.1], "optB88-vdW": [-3.2, -0.4, 1.5], "RPBE": [-3.2, -0.4, 1.5], "range": [2.2, 1.8, 1.6], "range_without_RPBE": [2.2, 1.8, 1.6]}}, "backward": {"rev-vdW-DF2_zero_point_change_to_the_top_eV": -0.15, "rev-vdW-DF2_prefactor_over_the_top_at_300_°C_per_s": "7.3e+12", "log10_rate_constant_per_s": {"rev-vdW-DF2": [5.4, 6.7, 7.7], "r²SCAN+rVV10": [4.9, 6.3, 7.3], "optB88-vdW": [4.8, 6.2, 7.2], "RPBE": [5.2, 6.5, 7.5], "range": [0.6, 0.5, 0.5], "range_without_RPBE": [0.6, 0.5, 0.5]}}}, "in_rev-vdW-DF2": {"apart": {"CH2CCCCH*": "C to 3 Mo (×4); C to 1 Mo", "O*": "O to 3 Mo", "CHCCCCH*": "C to 3 Mo (×5)", "OH*": "O to 3 Mo"}, "along_the_path": {"before": {"eV_against_the_top_on_the_structures_mesh": -1.22, "parting_C6–H8_Å": 1.1, "forming_H8–O9_Å": 2.33, "bonded": "C to 3 Mo (×3); C to 2 Mo (×2); O to 3 Mo"}, "top": {"eV_against_the_top_on_the_structures_mesh": 0.0, "parting_C6–H8_Å": 1.51, "forming_H8–O9_Å": 1.25, "bonded": "C to 3 Mo (×5); H to 1 Mo; O to 3 Mo"}, "after": {"eV_against_the_top_on_the_structures_mesh": -0.8, "parting_C6–H8_Å": 3.1, "forming_H8–O9_Å": 0.97, "bonded": "C to 3 Mo (×5); O to 3 Mo"}}, "at_the_top": {"bonds_to_the_slab_Å": {"C1–Mo(s)": [2.22, 2.23, 2.31], "C3–Mo(s)": [2.17, 2.17, 2.31], "C4–Mo(s)": [2.24, 2.25, 2.38], "C5–Mo(s)": [2.18, 2.22, 2.31], "C6–Mo(s)": [2.29, 2.35, 2.44], "H8–Mo(s)": [2.07], "O9–Mo(s)": [2.1, 2.13, 2.21]}, "own_bonds_Å": {"C1–H2": 1.1, "C1–C3": 1.47, "C3–C4": 1.44, "C4–C5": 1.45, "C5–C6": 1.45, "C6–H7": 1.1, "H8–O9": 1.25}, "bader_charge_e": -3.28, "bader_charges_e": {"C1": -0.62, "H2": 0.08, "C3": -0.53, "C4": -0.43, "C5": -0.51, "C6": -0.61, "H7": 0.07, "H8": 0.4, "O9": -1.13}, "work_function_eV": {"clean": 4.84, "with_it": 4.54}, "d_band_centre_of_the_bonded_atoms_when_clean_eV": -0.21, "largest_move_of_a_slab_atom_Å": 0.17, "wavenumbers_cm-1": "1515i 213 262 279 311 340 364 380 418 431 437 479 501 549 592 673 680 792 884 924 968 1126 1131 1223 1306 2953 2970", "structure_Å": "C1 0.00 0.00 1.55; H2 -0.08 -0.50 2.52; C3 -0.02 1.46 1.48; C4 -1.19 2.30 1.60; C5 -2.56 1.84 1.55; C6 -3.78 2.59 1.73; H7 -3.87 3.08 2.71; H8 -5.26 2.24 1.67; O9 -6.46 2.44 1.38; Mo(s) 1.47 0.77 0.06; Mo(s) -0.41 -1.73 0.06; Mo(s) -1.45 0.73 0.02; Mo(s) 0.40 3.28 0.12; Mo(s) -2.35 3.52 0.11; Mo(s) -4.03 0.77 0.12; Mo(s) -5.05 3.51 0.06; Mo(s) -6.80 0.81 0.09; Mo(s) -7.79 3.44 0.04"}}, "run_times": ["a search for a fragment's poses with the learned potential PET-MAD (72 atoms): 390 s on 16 vCPUs (AMD EPYC).", "a search for a step's saddles with the learned potential PET-MAD (73 atoms): 1,364 s on 16 vCPUs (AMD EPYC).", "rev-vdW-DF2 search for a saddle and its ends in our DFT code, with the learned potential PET-MAD choosing the steps (73 atoms): 601 s on 16 vCPUs (AMD EPYC).", "rev-vdW-DF2 relaxation of a slab in our DFT code (64 atoms): 29 s on 16 vCPUs (AMD EPYC).", "rev-vdW-DF2 single point on a slab in our DFT code, with a search for lower electronic states, 3 runs (64 to 73 atoms): 19 to 402 s each on 16 vCPUs (AMD EPYC).", "r²SCAN+rVV10 single point on a slab in our DFT code, with a search for lower electronic states, 2 runs (64 to 73 atoms): 123 to 158 s each on 16 vCPUs (AMD EPYC).", "optB88-vdW single point on a slab in our DFT code, with a search for lower electronic states, 2 runs (64 to 73 atoms): 37 to 70 s each on 16 vCPUs (AMD EPYC).", "RPBE single point on a slab in our DFT code, with a search for lower electronic states, 2 runs (64 to 73 atoms): 32 to 51 s each on 16 vCPUs (AMD EPYC).", "searches for saddles and their ends with a learned potential, and not DFT (73 atoms): 15 s on one shared H100.", "rev-vdW-DF2 force constants of an adsorbate by finite differences in our DFT code, 2 runs (73 atoms): 495 to 614 s each on 16 vCPUs (AMD EPYC)."]}